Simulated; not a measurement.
{"series": "exchange with a surface group, as the crystal changes (reaction: H₂O(g) + Cl* → OH* + HCl(g); face: (0001); cover of the other sites: H; other atom's group: H)", "what_changes": "the crystal", "about": "These values are gathered from the members' own records, and the series may have further members that aren't given here. A pair of members is compared in the methods that have both. The methods disagree on it if two put it in opposite orders, each by more than any stated margin, and it's otherwise too close to tell if one is within that margin. Signs are counted likewise. A percentage is null where the mean size is within the margin. Agreement between methods doesn't show that they're right.", "quantities": [{"quantity": "the largest rise on the whole way from the reactants to the products, any desorption included, in eV", "methods_and_checks": ["Plane-wave PAW DFT on slabs in the DFT code, with no zero-point terms. A learned potential proposed the structures, r²SCAN+rVV10 converged them, and any other method is a single point on those. This sort of step hasn't been checked against measurements. Where 17 of our saddles' energies from the gas were set against experiments, mostly for small molecules on silicon and metals, r²SCAN+rVV10 was off by 0.38 eV on average (70% of their mean size), and too low in 16. On the same structures the error was 0.30 eV (55%) in rev-vdW-DF2, 0.28 eV (51%) in RPBE. RPBE has no dispersion term, so can put a state that dispersion binds, as it does a large adsorbed molecule, far too high. The methods' agreement is therefore also counted without it."], "members": [{"member": "GaN, at a surface Ga atom, with one top atom in four uncovered", "note": "No saddle was found.", "r²SCAN+rVV10": 2.47, "HSE06-D3(BJ)": 2.52, "rev-vdW-DF2": 2.23, "RPBE": 1.68, "ωB97M-V": 2.48}, {"member": "InN, at a surface In atom, with one top atom in four uncovered", "note": "No saddle was found.", "r²SCAN+rVV10": 2.04, "HSE06-D3(BJ)": 2.18, "rev-vdW-DF2": 1.87, "RPBE": 1.5, "ωB97M-V": 2.1}], "agreement": {"margin": 0.03, "all methods but RPBE": {"on_each_member's_sign": {"agree": 2, "disagree": 0}, "on_each_pair's_order": {"agree": 1, "disagree": 0}}, "all methods": {"on_each_member's_sign": {"agree": 2, "disagree": 0}, "on_each_pair's_order": {"agree": 1, "disagree": 0}}, "HSE06-D3(BJ) against r²SCAN+rVV10": {"on_each_member's_sign": {"agree": 2, "disagree": 0}, "on_each_pair's_order": {"agree": 1, "disagree": 0}, "mean_difference": 0.095, "mean_absolute_difference_as_percent_of_the_mean_size": 4.2, "mean_absolute_difference_in_changes_between_members_as_percent_of_their_mean_size": 20.9}, "rev-vdW-DF2 against r²SCAN+rVV10": {"on_each_member's_sign": {"agree": 2, "disagree": 0}, "on_each_pair's_order": {"agree": 1, "disagree": 0}, "mean_difference": -0.205, "mean_absolute_difference_as_percent_of_the_mean_size": 9.1, "mean_absolute_difference_in_changes_between_members_as_percent_of_their_mean_size": 16.3}, "ωB97M-V against r²SCAN+rVV10": {"on_each_member's_sign": {"agree": 2, "disagree": 0}, "on_each_pair's_order": {"agree": 1, "disagree": 0}, "mean_difference": 0.035, "mean_absolute_difference_as_percent_of_the_mean_size": 1.6, "mean_absolute_difference_in_changes_between_members_as_percent_of_their_mean_size": 11.6}, "RPBE against r²SCAN+rVV10": {"on_each_member's_sign": {"agree": 2, "disagree": 0}, "on_each_pair's_order": {"agree": 1, "disagree": 0}, "mean_difference": -0.665, "mean_absolute_difference_as_percent_of_the_mean_size": 29.5, "mean_absolute_difference_in_changes_between_members_as_percent_of_their_mean_size": 58.1}}}, {"quantity": "the adsorption energy, in eV", "methods_and_checks": ["Plane-wave PAW DFT on slabs in the DFT code, with no zero-point terms. A learned potential proposed the structures, r²SCAN+rVV10 converged them, and any other method is a single point on those. This sort of step hasn't been checked against measurements. Where 17 of our saddles' energies from the gas were set against experiments, mostly for small molecules on silicon and metals, r²SCAN+rVV10 was off by 0.38 eV on average (70% of their mean size), and too low in 16. On the same structures the error was 0.30 eV (55%) in rev-vdW-DF2, 0.28 eV (51%) in RPBE. RPBE has no dispersion term, so can put a state that dispersion binds, as it does a large adsorbed molecule, far too high. The methods' agreement is therefore also counted without it."], "members": [{"member": "GaN, at a surface Ga atom, with one top atom in four uncovered", "r²SCAN+rVV10": -1.64, "HSE06-D3(BJ)": -1.56, "rev-vdW-DF2": -1.42, "RPBE": -0.89, "ωB97M-V": -1.61}, {"member": "InN, at a surface In atom, with one top atom in four uncovered", "r²SCAN+rVV10": -1.41, "HSE06-D3(BJ)": -1.35, "rev-vdW-DF2": -1.2, "RPBE": -0.76, "ωB97M-V": -1.42}], "agreement": {"margin": 0.03, "all methods but RPBE": {"on_each_member's_sign": {"agree": 2, "disagree": 0}, "on_each_pair's_order": {"agree": 1, "disagree": 0}}, "all methods": {"on_each_member's_sign": {"agree": 2, "disagree": 0}, "on_each_pair's_order": {"agree": 1, "disagree": 0}}, "HSE06-D3(BJ) against r²SCAN+rVV10": {"on_each_member's_sign": {"agree": 2, "disagree": 0}, "on_each_pair's_order": {"agree": 1, "disagree": 0}, "mean_difference": 0.07, "mean_absolute_difference_as_percent_of_the_mean_size": 4.6, "mean_absolute_difference_in_changes_between_members_as_percent_of_their_mean_size": 8.7}, "rev-vdW-DF2 against r²SCAN+rVV10": {"on_each_member's_sign": {"agree": 2, "disagree": 0}, "on_each_pair's_order": {"agree": 1, "disagree": 0}, "mean_difference": 0.215, "mean_absolute_difference_as_percent_of_the_mean_size": 14.1, "mean_absolute_difference_in_changes_between_members_as_percent_of_their_mean_size": 4.3}, "ωB97M-V against r²SCAN+rVV10": {"on_each_member's_sign": {"agree": 2, "disagree": 0}, "on_each_pair's_order": {"agree": 1, "disagree": 0}, "mean_difference": 0.01, "mean_absolute_difference_as_percent_of_the_mean_size": 1.3, "mean_absolute_difference_in_changes_between_members_as_percent_of_their_mean_size": 17.4}, "RPBE against r²SCAN+rVV10": {"on_each_member's_sign": {"agree": 2, "disagree": 0}, "on_each_pair's_order": {"agree": 1, "disagree": 0}, "mean_difference": 0.7, "mean_absolute_difference_as_percent_of_the_mean_size": 45.9, "mean_absolute_difference_in_changes_between_members_as_percent_of_their_mean_size": 43.5}}}, {"quantity": "the reaction energy, in eV", "methods_and_checks": ["Plane-wave PAW DFT on slabs in the DFT code, with no zero-point terms. A learned potential proposed the structures, r²SCAN+rVV10 converged them, and any other method is a single point on those. This sort of step hasn't been checked against measurements. Where 17 of our saddles' energies from the gas were set against experiments, mostly for small molecules on silicon and metals, r²SCAN+rVV10 was off by 0.38 eV on average (70% of their mean size), and too low in 16. On the same structures the error was 0.30 eV (55%) in rev-vdW-DF2, 0.28 eV (51%) in RPBE. RPBE has no dispersion term, so can put a state that dispersion binds, as it does a large adsorbed molecule, far too high. The methods' agreement is therefore also counted without it."], "members": [{"member": "GaN, at a surface Ga atom, with one top atom in four uncovered", "r²SCAN+rVV10": 0.73, "HSE06-D3(BJ)": 0.87, "rev-vdW-DF2": 0.72, "RPBE": 0.76, "ωB97M-V": 0.76}, {"member": "InN, at a surface In atom, with one top atom in four uncovered", "r²SCAN+rVV10": 0.64, "HSE06-D3(BJ)": 0.83, "rev-vdW-DF2": 0.67, "RPBE": 0.74, "ωB97M-V": 0.68}], "agreement": {"margin": 0.03, "all methods but RPBE": {"on_each_member's_sign": {"agree": 2, "disagree": 0}, "on_each_pair's_order": {"agree": 1, "disagree": 0}}, "all methods": {"on_each_member's_sign": {"agree": 2, "disagree": 0}, "on_each_pair's_order": {"agree": 0, "disagree": 0, "too_close_to_tell": 1}}, "HSE06-D3(BJ) against r²SCAN+rVV10": {"on_each_member's_sign": {"agree": 2, "disagree": 0}, "on_each_pair's_order": {"agree": 1, "disagree": 0}, "mean_difference": 0.165, "mean_absolute_difference_as_percent_of_the_mean_size": 24.1, "mean_absolute_difference_in_changes_between_members_as_percent_of_their_mean_size": 55.6}, "rev-vdW-DF2 against r²SCAN+rVV10": {"on_each_member's_sign": {"agree": 2, "disagree": 0}, "on_each_pair's_order": {"agree": 1, "disagree": 0}, "mean_difference": 0.01, "mean_absolute_difference_as_percent_of_the_mean_size": 2.9, "mean_absolute_difference_in_changes_between_members_as_percent_of_their_mean_size": 44.4}, "ωB97M-V against r²SCAN+rVV10": {"on_each_member's_sign": {"agree": 2, "disagree": 0}, "on_each_pair's_order": {"agree": 1, "disagree": 0}, "mean_difference": 0.035, "mean_absolute_difference_as_percent_of_the_mean_size": 5.1, "mean_absolute_difference_in_changes_between_members_as_percent_of_their_mean_size": 11.1}, "RPBE against r²SCAN+rVV10": {"on_each_member's_sign": {"agree": 2, "disagree": 0}, "on_each_pair's_order": {"agree": 0, "disagree": 0, "too_close_to_tell": 1}, "mean_difference": 0.065, "mean_absolute_difference_as_percent_of_the_mean_size": 9.5, "mean_absolute_difference_in_changes_between_members_as_percent_of_their_mean_size": 77.8}}}]}